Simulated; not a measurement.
{"film": "amorphous InGaZnO₄ (cooled at 270 K/ps)", "defect": "one added H", "method": "Plane-wave PAW DFT in VASP 6.6.1, with the potentials In_d, Ga_d_GW, Zn, O and H, at 450 eV, in a periodic amorphous cell of about 72 metal atoms, made self-consistent at the one k-point (¼, ¼, ¼). Each run begins with a rough one in PBEsol, which in a charged cell gives a BRMIX warning, as it starts from neutral atoms. Every run is a single point at a structure that r²SCAN relaxed in our DFT code, in a cell that a learned potential had quenched. A defect's structure is a minimum from a search about one site. It needn't be the lowest there, nor its charge the stable one. The cell has one defect for about 100 O, and a uniform background cancels any charge. Its O are matched to the perfect film's by the least movement, which also names any vacant site, and a distance from the defect is from the nearest of that site and its H. r²SCAN and LAK are meta-GGAs, and HSE06 is a screened hybrid. A shift is a core electron's binding energy, as XPS sees it, less its element's mean in the perfect cell. An initial-state shift has no hole, and is that of the depth of r²SCAN's 1s level, for the metals too. A shift with the hole comes from the cost in total energy of taking an electron from one atom's O 1s, In 3d, Ga 2p or Zn 2p shell and out of the cell, while the valence electrons relax, without spin, and the atoms and the other core electrons are held. That cost less the 1s level's depth is set against its mean over eight O, or two atoms of that metal, drawn at random from the perfect cell, and the difference is added to the initial-state shift. A defect's cell is aligned with the perfect one on the levels of the half of the atoms that lie furthest from the defect. The atoms described are any hydroxyl's O, the nearest metal to any H on metal and, where electrons are trapped, the nearby metal or pair of metals whose spheres gain most s electrons in r²SCAN. Beside an H, those must also match the metals that hold the electrons in our DFT code. If that leaves no O or no metal, the most changed one is added, which is that within 4 Å whose 1s level the defect moves most, up or down. In, Ga and Zn count as bonded to O within 2.65, 2.35 and 2.5 Å, and to H within 2.45, 2.2 and 2.25, and H to O within 1.3.", "film's_making": "The film is modelled by 8 cubic, periodic and stoichiometric cells of 168 atoms, with no surface and no hydrogen of their own. A learned potential cooled each from a melt, at 270 K/ps from 1,900 to 700 K, at no pressure. r²SCAN relaxed the cells to zero pressure, though a cube keeps a shear stress of about 1 GPa, and aged them: it put a vacancy (neutral, and +2) or a proton at each O, or a hydride beside each metal atom, relaxed, undid that and relaxed again, and kept any form that was over 0.04 eV lower with no O–O or metal–metal bond. A wider search can still find lower ones. A sputtered or ALD film isn't made so, and its structure may differ.", "known_errors": "An initial-state shift can have the wrong sign beside a defect: in our first 450 or so defects, r²SCAN's hole added 0.4 to 1.0 eV at a hydroxyl, and took 0.3 to 1.0 eV from a metal with trapped electrons, 0.2 ± 0.1 from a hydride's metal and 0.1 ± 0.2 from an O beside a vacancy. Beside a charged defect that was alone, with no free carriers, the shifts would be roughly 0.2 eV higher for each positive charge and lower for each negative one, which can be 100% of them, and that isn't added. The few drawn atoms leave the zero of the shifts with a hole unsure by about 0.04 eV, or 8% of a shift of 0.5 eV. In five defects' cells, a cutoff of 600 eV or four k-points moved r²SCAN's shifts by at most 0.01 eV, or 2% of their mean size. Between gases, such shifts were within about 5% of those of PySCF with all electrons, though each metal had only two or three gases. No larger cell was tried, and no second code has repeated a film.", "lab_check": "Against hydroxyls' measured O 1s shifts in eight crystalline hydroxides and oxyhydroxides, r²SCAN's were 14% (0.16 eV) off on average, mostly too small, which passes our bar of 25%. LAK's and HSE06's were 12% off. In amorphous InGaZnO₄, ZnGa₂O₄ and ZnAl₂O₄, seven separations of O 1s from a metal's line, less the same in that metal's own oxide, were 92% (0.23 eV) off in r²SCAN, which misses that bar, though the sources themselves scatter by 0.1 to 0.3 eV. The shifts of metal–metal bonds in GaSe and InSe had the right sign and were 33% too small, but are too few for a test. No shift at a vacancy or a hydride was checked.", "series": "XPS shifts: added H atoms in amorphous InGaZnO₄ (cooled at 270 K/ps)", "cell": {"name": "cell 2, site 133", "atoms_with_no_defect": "In24 Ga24 Zn24 O96", "side_Å": 13.05, "film's_density_g/cm³": 5.75}, "charge": "−1", "hydrogen_is": "H on metal", "atoms_within_4_Å_of_the_defect_or_described_below,_by_their_numbers_in_this_cell,_xyz_in_Å": "H 168: 0.00 0.00 0.00; Zn 56: 1.17 -0.20 -1.18; Zn 61: 0.98 0.24 1.39; Zn 50: -0.93 -1.83 1.28; O 115: -1.26 0.00 2.12; Zn 51: -0.37 2.48 -0.19; O 166: 2.50 -0.59 0.40; O 133: 0.21 1.74 -1.94; O 127: -0.48 -1.05 -2.38; O 81: 1.04 2.26 1.26; O 90: -2.47 -1.35 0.06; O 97: 0.14 -2.87 0.00; Zn 60: -2.81 0.36 0.88; Ga 46: -0.81 0.66 -3.03; O 77: -2.20 2.32 0.34; O 105: 1.33 -0.40 3.13; In 2: -1.49 -2.77 -1.43; O 143: 2.44 0.10 -2.53; Zn 64: 3.11 -2.21 -0.39", "about_this_form": ["This form came from a search for H on metal, which usually isn't the lowest at this charge: in r²SCAN a hydroxyl beside a metal–metal bond is often lower."], "atoms": [{"line": "O 1s of atom 166", "is": "the most changed O within 4 Å", "neighbours_(and_how_many_O_each_metal_has)": "Zn at 1.90 Å (4 O), Zn at 2.00 Å (4 O), Zn at 2.02 Å (5 O), Zn at 2.10 Å (4 O)", "from_the_defect_Å": 2.6, "in_the_perfect_film": "Zn at 1.91 Å (4 O), Zn at 1.92 Å (4 O), Zn at 1.97 Å (4 O), Zn at 2.08 Å (4 O)", "moved_from_there_Å": 0.43, "initial-state_shift_in_r²SCAN_eV": -0.77, "of_which_the_change_from_the_perfect_film_eV": -1.21, "shift_with_the_hole_eV": {"r²SCAN": -0.98, "LAK": -1.05, "HSE06": -1.07}}, {"line": "Zn 2p of atom 56", "is": "the nearest metal to an H on metal", "neighbours": "O at 1.87, 2.10, 2.21 and 2.30 Å; H at 1.67 Å; nearest metal Zn at 2.62 Å", "from_the_defect_Å": 1.67, "in_the_perfect_film": "O at 1.89, 1.92, 2.03 and 2.14 Å; nearest metal Zn at 2.71 Å", "moved_from_there_Å": 0.43, "initial-state_shift_in_r²SCAN_eV": 0.2, "of_which_the_change_from_the_perfect_film_eV": -0.02, "shift_with_the_hole_eV": {"r²SCAN": -0.17, "LAK": -0.16, "HSE06": -0.22}}], "other_atoms_within_4_Å": {"columns": "the atom (and its neighbours), its distance from the defect in Å, its initial-state shift in r²SCAN, and the change in that from the perfect film, in eV", "rows": ["Zn 61 (4 O and 1 H, was 4 O) 1.71 -0.03 0.19", "Zn 50 (4 O) 2.42 0.08 -0.42", "O 115 (GaZn3, was GaZn2) 2.46 -0.42 -0.18", "Zn 51 (4 O) 2.52 0.20 -0.13", "O 133 (InGaZn2) 2.62 0.02 -0.55", "O 127 (InGa2Zn) 2.65 0.08 -0.25", "O 81 (InGaZn2) 2.79 0.38 0.04", "O 90 (InGaZn2) 2.82 -0.50 -0.53", "O 97 (InGaZn, was InGaZn2) 2.88 -0.52 -0.62", "Zn 60 (5 O, was 4 O) 2.97 -0.49 -0.21", "Ga 46 (4 O) 3.21 0.10 -0.23", "O 77 (InGaZn2) 3.22 0.32 -0.04", "O 105 (In2Zn) 3.43 -0.46 0.04", "In 2 (6 O) 3.46 -0.63 -0.65", "O 143 (InZn2) 3.51 -0.91 -0.45", "Zn 64 (4 O) 3.83 -0.42 -0.35"]}, "initial-state_shifts_in_r²SCAN_of_the_cell's_96_O": {"mean_change_from_the_perfect_film_of_the_10_within_4_Å_eV": -0.38, "greatest_eV": {"here": 0.83, "at_the_same_sites_in_the_perfect_film": 0.89}, "number_over_+0.8_eV": {"here": 1, "at_the_same_sites_in_the_perfect_film": 3}}, "rough_addition_to_the_shifts_beside_the_defect_if_it_were_alone,_with_no_background_or_free_carriers,_as_a_point_charge_in_the_film's_calculated_static_permittivity_eV": -0.21, "mean_seconds_for_one_hole_on_16_vCPUs,_with_the_last_two_starting_from_r²SCAN's_orbitals": {"the start in PBEsol": 336, "r²SCAN": 544, "LAK": 586, "HSE06": 3238}, "run_times": ["r²SCAN ground state, with core levels and field gradients, in VASP, 2 runs (168 to 169 atoms): 692 to 799 s each on 16 vCPUs (AMD EPYC).", "single points with a core hole in r²SCAN, then LAK, then HSE06, in VASP, 2 runs (169 atoms): 4,042 to 5,366 s each on 16 vCPUs (AMD EPYC).", "LAK ground state, with core levels and field gradients, in VASP (169 atoms): 608 s on 16 vCPUs (AMD EPYC).", "HSE06 ground state, with core levels and field gradients, in VASP (169 atoms): 3,058 s on 16 vCPUs (AMD EPYC)."]}